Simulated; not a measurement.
{"formula": "Mn3Co4Si", "space_group": "I4/mmm", "property": "magnetic moments under pressure", "method": {"name": "r²SCAN, from cells of slightly less and more volume with the shape and atoms relaxed, at 0 K", "program": "dft", "known_error": "In our tests of r²SCAN on three strongly magnetic metals, the net moment's fall with pressure was within 12% of the measured one in two of them, but three times too small in YFe₂, and in 29 crystals whose d ln m/d ln V was 1 or more, another meta-GGA found no magnetic order in half, and typically differed by a factor of two in the rest."}, "notes": ["r²SCAN can give V, Cr or Mn moments that are too large, or that the real metal lacks, and may then make it far too soft. In one test, on ten metals in which a third or more of the atoms were of those elements and had at least 1 μB, three bulk moduli were 24 to 43% below the measured ones, and the rest within 18%.", "The remaining notes are on the crystal's structure and ground state.", "r²SCAN puts the magnetic metals Cr, Fe and Co too low in energy beside many of their compounds, so one that has been made can seem unstable, most of all where that element is among its competing phases.", "r²SCAN can give a metal moments that are too large, or that the real one lacks, and can choose the wrong order.", "r²SCAN's large moments on Mn made several metals' volumes over 5% too large in our tests."], "values": {"log_moment_slope_with_log_volume": 0.25, "hydrostatic_bulk_modulus_GPa": 219}, "structure": {"cell": {"a": 3.98, "c": 11.289}, "sites": [["Mn", "2a", 0, 0, 0], ["Mn", "4e", 0, 0, 0.2517], ["Co", "8g", 0, 0.5, 0.1223], ["Si", "2b", 0, 0, 0.5]], "relaxed_in": "r²SCAN", "starting_structure": "a calculated one from the Alexandria database"}, "ground_state": {"method": "r²SCAN", "program": "dft", "energy_above_hull_meV_per_atom": 40, "magnetic_order": "ferromagnetic"}, "notes_on_the_results": {"notes": ["With 2% less and more volume (steps of 0.02 in ln V), and the shape and atoms relaxed, in the same magnetic order, the pressure changes by +4.60 and −4.17 GPa, which is a bulk modulus of 219 GPa. Each 1% of volume changes a by 0.33% and c by 0.34%.", "The integral of the spin density's size, which is 1.84 μB per atom, changes by −0.49% when squeezed and by +0.51% when stretched, so d ln m/d ln V is 0.25. The net moment changes by −0.001 and +0.003 μB per formula unit."]}, "run_times": {"this_property": ["r²SCAN relaxation in a fixed cell, 5 runs (8 atoms, 972 k-points, spin-polarised): from 11 s (3 steps) to 17 s (2 steps) on 16 vCPUs (AMD EPYC), summing to 72 s."]}}